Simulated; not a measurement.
{"formula": "Na4ZnU3N8", "space_group": "R-3m", "property": "refractive index and optical absorption", "method": {"name": "r²SCAN by independent particles, moved to HSE06's gap, without excitons, local fields, phonons or spin–orbit coupling", "program": "dft", "known_error": "In our tests on 54 crystals with direct gaps over 1.2 eV, it missed the refractive index measured below the gap by 3% on average, while Abbe numbers were about a quarter too high, and absorption near the edge was often only half the measured."}, "notes": ["The onsets share the error of HSE06's gap. In our three tests on gaps that end in an empty f level, HSE06 without spin–orbit coupling lay 0 to 1.1 eV above the measured optical gap.", "Coordinates of k are in the reciprocal axes of the conventional cell.", "The remaining notes are on the crystal's structure and ground state.", "One of its competing phases is an azide, and r²SCAN makes azides too stable beside N₂. So an azide can seem stable though the real one would release energy by giving off N₂.", "In our tests against measurement, r²SCAN bound U₂N₃ too strongly, by 0.12 to 0.15 eV per atom, though it had UN's formation energy right.", "The gap in r²SCAN is typically 20 to 30% too narrow, by our tests.", "With spin–orbit coupling a gap in r²SCAN is usually too narrow, so it needn't be nearer the real one than the gap without."], "caution": "Some of these results are doubtful; see the notes after them.", "structure": {"cell": {"a": 6.828, "c": 16.723}, "sites": [["Na", "3a", 0, 0, 0], ["Na", "9e", 0.5, 0, 0], ["Zn", "3b", 0, 0, 0.5], ["U", "9d", 0.5, 0, 0.5], ["N", "6c", 0, 0, 0.2298], ["N", "18h", 0.1537, 0.8463, 0.1043]], "relaxed_in": "r²SCAN", "starting_structure": "a calculated one from the Alexandria database"}, "values": {"refractive_index_at_long_wavelengths": 2.55, "electronic_permittivity": 6.51, "refractive_index_at_589_nm": 2.75, "refractive_index_at_589_nm_by_polarisation": {"across c": 2.95, "along c": 2.29}, "birefringence_at_long_wavelengths": 0.53, "birefringence_at_589_nm": 0.659, "abbe_number": null, "onset_of_direct_absorption_at_1_per_μm_eV": 2.62, "onset_above_band_gap_eV": 0.2, "onset_of_direct_absorption_at_10_per_μm_eV": 3.25, "direct_absorption_at_589_nm_per_μm": 0, "efficiency_of_an_ideal_solar_cell_0.5_μm_thick_by_direct_absorption_percent": 9.3}, "ground_state": {"method": "r²SCAN", "program": "dft", "energy_above_hull_meV_per_atom": 30, "magnetic_order": "none"}, "notes_on_the_results": {"notes": ["Every transition is moved up by 1.16 eV, which makes the least direct gap 2.58 eV, as in HSE06. The band gap in HSE06 is 2.42 eV, and without phonons nothing is absorbed between the two. The calculated cell is nearly 4 copies of a smaller one, whose bands it folds together, so the least direct gap here may be an indirect gap of that smaller cell.", "The transition across r²SCAN's least direct gap, at the zone-boundary point k = (0, 0.5, 1) in this cell's folded zone, is forbidden or nearly so: its Kane energy 2|p|²/m is under 0.01 eV. No transition at that point up to 3.0 eV higher has a mean Kane energy of 1 eV.", "Some polarisation reaches 1 per μm at 2.61 eV, and at 2.89 eV all of them do, a spread of 0.28 eV. By axis, it is first reached at 2.61 eV across c and 2.89 eV along c.", "Up to 10 eV, the mean ε₂, smoothed by 0.1 eV, has peaks of 6.0 at 3.7 eV, 7.9 at 4.4 eV, 8.3 at 6.4 eV and 5.8 at 9.0 eV.", "The mean index rises by 0.2353 from 656 to 486 nm, for an Abbe number of 7.4, which doesn't count, since the crystal absorbs at or near those wavelengths.", "Sunlight (AM1.5G) offers 7.2 mA/cm² above the band gap of 2.42 eV, of which a film 500 nm thick on a mirror, with no reflection at its front, absorbs 4.8 by direct transitions. With only the radiative loss of a perfect absorber with that gap, a film's efficiency would be 9.3%.", "With an empty 5f shell, the real absorption can begin far under HSE06's gap. UO₃'s begins about 1 eV under it (Wei et al., Chem. Sci. 16, 6744, 2025), and uranyl salts absorb from 2.5 eV (Skrodzki et al., Sci. Rep. 8, 11629, 2018), though our HSE06 gives UO₂F₂ a gap of 5.0 eV. If p, d or f levels of uranium form a band edge, spin–orbit coupling mixes them, which can brighten a weak or forbidden transition, though not one that parity forbids, and can shrink the spread between polarisations. r²SCAN misplaces the f levels of uranium, so the transitions from or to them are unreliable.", "Spin–orbit coupling, which is left out, narrows the band gap by 0.30 eV, and may move the onsets by as much."]}, "run_times": {"this_property": ["HSE06 single point (16 atoms, 4×4×4 k-mesh): 40 s on 16 vCPUs (Intel Xeon).", "r²SCAN single point with independent-particle optics (16 atoms, 4×4×4 k-mesh, 150 bands, k·p interpolation between the k-points): 78 s on 4 vCPUs (AMD EPYC).", "r²SCAN single point with independent-particle optics (16 atoms, 4×4×4 k-mesh, 1 k-point for the optics, 57 empty bands): 17 s on 4 vCPUs (AMD EPYC).", "Together these used 17 vCPU-minutes."]}}